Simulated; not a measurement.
{"formula": "CaTiO3", "space_group": "Pm-3m", "property": "band gap", "method": {"name": "HSE06, without phonons or spin–orbit coupling, but for the values that name the coupling", "program": "dft", "known_error": "In our tests on 25 oxides of early transition metals to which it gave 2 to 4 eV, HSE06 missed the measured gap, mostly an edge of absorption, by 0.4 eV on average, and was usually too wide."}, "structure": {"cell": {"a": 3.852}, "sites": [["Ca", "1a", 0, 0, 0], ["Ti", "1b", 0.5, 0.5, 0.5], ["O", "3c", 0, 0.5, 0.5]], "relaxed_in": "r²SCAN", "starting_structure": "a calculated one from the Materials Project"}, "values": {"band_gap_eV": 3.41, "gap_type": "indirect", "valence_top_at": "R", "conduction_bottom_at": "Γ", "least_direct_gap_eV": 3.91, "least_direct_gap_at": "Γ", "band_gap_with_spin_orbit_eV": 3.39}, "measured": ["Measured on CaTiO3 (orthorhombic, Pnma): band gap 3.6 eV.", "Measured on CaTiO3 (Pnma): band gap 3.5 eV (powder).", "Measured on CaTiO3 (perovskite, Pnma): band gap 3.5 eV (approximate).", "Measured on CaTiO3 (orthorhombic perovskite, Pnma): smallest direct gap 3.5 eV (Gamma-Gamma, approximate)."], "ground_state": {"method": "r²SCAN", "program": "dft", "energy_above_hull_meV_per_atom": 66, "band_gap_eV": 2.33, "magnetic_order": "none"}, "notes_on_the_results": {"notes": ["The gap with spin–orbit coupling is HSE06's, less the 0.02 eV that the coupling takes from the gap in r²SCAN on this structure.", "The remaining notes are on the crystal's structure and ground state.", "The crystal lies 66 meV per atom above another structure of this formula, a measured one (COD 1567488) in space group Pnma."]}, "run_times": {"this_property": ["HSE06 single point (5 atoms, 256 k-points): 6 s on 16 vCPUs (Intel Xeon).", "r²SCAN+SOC single point with band energies (5 atoms, 256 k-points, with a search for the band edges): 35 s on 4 vCPUs (Intel Xeon).", "Together these used 3.9 vCPU-minutes.", "Of these, the runs added for a study of the band edges with spin–orbit coupling used 2.3 vCPU-minutes."]}}